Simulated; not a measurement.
{"formula": "PbGaF5", "space_group": "I4/m", "property": "relaxed structure and formation energy", "method": {"name": "r²SCAN", "program": "dft", "known_error": "On oxides and halides in our tests, it missed measured formation enthalpies by 0.07 eV per atom and volumes by 1% on average. Its competing phases and elements may have used any of our builds. Put on one zero, their energies agreed within 0.13 meV per atom in nine of ten, but about one magnetic run in fifty ended in another state."}, "notes": ["A learned potential took the relaxation's first steps, and DFT finished it. No distortion of lower symmetry was looked for, except any that an order of spins or orbitals brings, so the crystal may be unstable against one.", "The values with spin–orbit coupling rest on a further run, with no atom moved. All the others leave it out. In our tests on four compounds of Pb, formation energies lay 0.12 eV per atom below measured enthalpies on average without the coupling, and 0.03 below with it.", "The hull is built from a list of measured and predicted phases of these elements, in the same method. Most of those were relaxed by a learned potential and then loosely by DFT, which in a few left the potential's cell as it was.", "Without spin–orbit coupling, which lowers free atoms of Tl, Pb, Bi and Po, the cohesive energy is too high.", "A label such as Pb1 counts that element's sites, in the structure's order.", "The formation energy is relative to fcc Pb, α-Ga and F₂ molecules.", "Without spin–orbit coupling, the gap in r²SCAN of a halide of Tl or Pb is typically about 10% too narrow.", "With spin–orbit coupling a gap in r²SCAN is usually too narrow, so it needn't be nearer the real one than the gap without."], "caution": "Some of these results are doubtful; see the notes after them.", "values": {"formation_energy_eV_per_atom": -2.772, "energy_above_hull_meV_per_atom": 11, "cohesive_energy_eV_per_atom": 4.21, "band_gap_eV": 5.4, "gap_is_direct": false, "least_direct_gap_eV": 5.6, "density_g_per_cm3": 6.37, "volume_Å3_per_atom": 13.86, "magnetic_order": "none", "formation_energy_with_spin_orbit_eV_per_atom": -2.714, "band_gap_with_spin_orbit_eV": 5.0, "least_direct_gap_with_spin_orbit_eV": 5.18, "dimensions_of_bonding": 3, "is_polar": false, "nearest_neighbours_Å": {"Ga–F": 1.84, "Pb–F": 2.33}, "neighbours": {"Pb1": "8 F at 2.33 to 2.72 Å", "Pb2": "9 F at 2.52 to 2.92 Å [2 more F at 3.41 Å]", "Ga1 and Ga2": "6 F at 1.84 to 1.90 Å [GaF₆ octahedron, angles 83 to 97°]", "Ga3": "6 F (1 at 1.88, 4 at 1.89 and 1 at 1.95 Å) [GaF₆ octahedron, angles 82 to 97°]", "F1, F2 and F3": "2 Ga at 1.84 to 1.86 Å (180° apart)", "F4 and F9": "1 Ga at 1.89 to 1.90 Å and 2 Pb (1 at 2.33 to 2.56 and 1 at 2.88 to 2.92 Å)", "F5": "2 Ga at 1.87 and 1.95 Å (140° apart) and 1 Pb at 2.65 Å", "F6, F7 and F8": "1 Ga at 1.88 to 1.89 Å and 2 Pb at 2.52 to 2.72 Å"}, "shortest_distances_of_other_pairs_Å": {"Ga–Ga": 3.59, "Pb–Ga": 3.6}, "lowest_mixture_of_other_formulas": [{"formula": "Pb5Ga3F19", "space_group": "I4cm", "share_of_atoms": 0.771, "formation_energy_eV_per_atom": -2.746, "structure_is_from": "the Materials Project"}, {"formula": "GaF3", "space_group": "R-3c", "share_of_atoms": 0.229, "formation_energy_eV_per_atom": -2.903, "structure_is_from": "the Materials Project"}], "energy_above_that_mixture_meV_per_atom": 10}, "structure": {"cell": {"a": 14.483, "c": 7.401}, "sites": [["Pb", "8h", 0.0485, 0.2249, 0], ["Pb", "8h", 0.2598, 0.429, 0], ["Ga", "4c", 0, 0.5, 0], ["Ga", "4e", 0, 0, 0.2518], ["Ga", "8h", 0.1839, 0.6658, 0], ["F", "2a", 0, 0, 0], ["F", "2b", 0, 0, 0.5], ["F", "4d", 0, 0.5, 0.25], ["F", "8h", 0.0633, 0.3852, 0], ["F", "8h", 0.12, 0.5471, 0], ["F", "8h", 0.2278, 0.2583, 0], ["F", "16i", 0.0451, 0.8787, 0.2465], ["F", "16i", 0.0974, 0.7078, 0.1729], ["F", "16i", 0.1063, 0.2423, 0.3249]], "relaxed_in": "r²SCAN", "before_relaxation": {"source": "a calculated one from the Materials Cloud three-dimensional crystals database, as copied in the data set Massive Atomic Diversity", "space_group": "I4/m", "cell": {"a": 14.511, "c": 7.415}, "sites": [["Pb", "8h", 0.046, 0.2263, 0], ["Pb", "8h", 0.2585, 0.4327, 0], ["Ga", "4c", 0, 0.5, 0], ["Ga", "4e", 0, 0, 0.2519], ["Ga", "8h", 0.1849, 0.6667, 0], ["F", "2a", 0, 0, 0], ["F", "2b", 0, 0, 0.5], ["F", "4d", 0, 0.5, 0.25], ["F", "8h", 0.0647, 0.3858, 0], ["F", "8h", 0.1201, 0.5475, 0], ["F", "8h", 0.228, 0.2605, 0], ["F", "16i", 0.043, 0.8773, 0.2467], ["F", "16i", 0.097, 0.7087, 0.1723], ["F", "16i", 0.1042, 0.2427, 0.3248]]}}, "notes_on_the_results": {"notes": ["Through its 8 F, Pb1 shares faces with 2 Pb, edges with 1 Pb and 1 Ga, and corners with 6 Ga. Through its 9 F, Pb2 shares faces with 2 Pb and 1 Ga, edges with 1 Pb and 1 Ga, and corners with 5 Ga. Through its 6 F, Ga1 shares edges with 2 Pb, and corners with 2 Pb and 4 Ga (Ga–F–Ga 140 to 180°). Through its 6 F, Ga2 shares corners with 8 Pb and 2 Ga (Ga–F–Ga 180°). Through its 6 F, Ga3 shares a face with 1 Pb, an edge with 1 Pb, and corners with 6 Pb and 1 Ga (Ga–F–Ga 140°).", "The crystal lies 11 meV per atom above another structure of this formula, one built by analogy with a form of BaGaF₅, in space group P2_12_12_1. That structure has a formation energy of −2.783 eV per atom and 13.2 Å³ per atom, and is listed with 28 atoms in its primitive cell. On its own mesh of k-points, that structure's gap is 5.8 eV in r²SCAN.", "No moments survive from a start with parallel spins.", "The band gap is indirect, from a point near k = (0.44, 0.33, 0.41) to Γ. The least direct gap lies at Γ. Here k is in the reciprocal axes of the conventional cell.", "Its band edges weren't searched for again with spin–orbit coupling, so its gap with that may be too wide."]}, "run_times": {"relaxation_and_ground_state": ["The learned potential PET-MAD, first guess at the structure, which DFT may not use (56 atoms): 18 s on 4 vCPUs (AMD EPYC).", "r²SCAN single point, 2 runs (56 atoms, 3×3×3 k-mesh): 10 s and 17 s (spin-polarised) on 16 vCPUs.", "r²SCAN relaxation, 2 runs (56 atoms): 16 s (48 k-points, 2 steps) and 26 s (3×3×3 k-mesh, 8 steps) on 16 vCPUs (AMD EPYC).", "r²SCAN single point with band energies, 2 runs (56 atoms, 3×3×3 k-mesh): 20 s (bands at 18 k-points) and 26 s (bands at 39 k-points) on 16 vCPUs (AMD EPYC).", "r²SCAN+SOC single point with band energies (56 atoms, 3×3×3 k-mesh, bands at 11 k-points): 65 s on 16 vCPUs (Intel Xeon).", "Together these used 49 vCPU-minutes."]}}